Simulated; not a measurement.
{"title": "Infrared bands before and after a step. CH₃(g) + H* → CH₄(g), at a surface Si atom on H-covered 3C-SiC(001)-2×1", "sort": "abstraction by a radical", "process": "epitaxy on 3C-SiC from the vapour, or its doping, pretreatment or contamination", "equation": "CH₃(g) + H* → CH₄(g)", "surface": "H-covered 3C-SiC(001)-2×1: rows of dimers, eight to a cell, on the face that ends in Si. Each dangling bond bears H. The site is a surface Si atom. In the equation, * marks a group on the surface.", "molecules": ["the methyl radical"], "series": [{"series": "abstraction by a radical, as the crystal changes (reaction: CH₃(g) + H* → CH₄(g); face: (001)-2×1; cover of the other sites: H)", "what_changes": "the crystal", "here": "3C-SiC, at a surface Si atom"}, {"series": "abstraction by a radical, as the reaction changes (crystal: 3C-SiC; face: (001)-2×1; cover of the other sites: H; at a surface Si atom)", "what_changes": "the reaction", "here": "CH₃(g) + H* → CH₄(g)"}], "method": {"structures": "The slab has 7 atomic layers, and was built at the bulk's r²SCAN+rVV10 lattice constants. Its lowest two layers are held, as is the underside's ending of H on dimers. The top's reconstruction and cover were chosen, and weren't tested against others. A learned potential (or in a few steps a rule) proposed the step's product, and r²SCAN+rVV10 in our DFT code relaxed it and the surface before the step. Lower forms may exist. The periodic cell is 12.31 by 12.31 Å at 90°, with about 10 Å of vacuum along z. For this record each method relaxed all but the 48 held atoms again, in that same cell, by our quasi-Newton optimiser on VASP's forces, to 0.015 eV/Å unless a doubt says otherwise.", "dft": "Plane-wave PAW DFT in VASP 6.6.1, with a cutoff of 520 eV, a 2×2 mesh of k-points shifted from Γ by 0.5 and 0.5 of a step, Gaussian smearing of 0.02 eV, a dipole correction, and no spin unless a note says so. A value is r²SCAN+rVV10's unless it names another method.", "vibrations": "Each method's force constants are from central differences of its forces, at ±0.03 Å, or ±0.015 Å for an H on C, N, O, F or another H. Only the atoms whose positions are listed move: the added and the reacting groups, some other groups whose bond to H the step stretches, shortens or turns, and some of the atoms that hold them. The others are held in place, and atoms that a translation of the slab relates share their constants.", "bands": "A band gathers nearby modes with one assignment, and gives their summed intensity and their mean wavenumber, weighted by the intensities of r²SCAN+rVV10's modes. Another method's modes, and those with every moving H replaced by D, are matched by overlap, and left out where that is poor. Modes under 300 cm⁻¹ aren't given, nor the slab's own, nor most that are dark because like groups move out of phase. A band's coupling is the kinetic energy that the held neighbours would have as free masses, as a share of its own. It's stated from 4%, where the band is less sure, and the band is left out from 8%, or from 30% for a ligand's own motion. Some that are given still lie among the slab's own phonons, and would mix with them.", "assignments": "Our code makes the assignments, by each bond's share of the potential energy and the bends' kinetic energies. Shares are rough for bends, and for bonds in a ring or a bridge, so a name with a share under half is unsure too. “On” lists a group's bonded neighbours, and a dash says nothing of a bond's order. A force constant is the Cartesian one between the bond's two atoms, along the bond, and not a valence one.", "intensities": "An intensity is the usual double-harmonic one, per mole of cells, for only the named directions of the field. The normal one is from the slope of the whole cell's dipole, so it includes the slab's screening, and is that for a field in the vacuum. That slope is found from the forces in fields of ±0.1 V/Å. The in-plane one sums both directions, from PBEsol's Born charges by perturbation theory, with no dipole correction. These are rough on so few k-points, and what their sum misses zero by is taken off the slab's own heavy atoms. No in-plane one is given for a structure with spin, a gap under 0.5 eV or Born charges that failed our checks, where a band that looks weak may be strong for a field along the surface.", "anharmonicity": "“With anharmonicity” is an estimate for stretches of H, which takes each bond as a Morse oscillator whose exponent is from DFT's forces at ±0.06 Å, with one exponent for all of a carbon's H. It's rough for hydrogen-bonded groups."}, "known_errors": ["Against 31 measured bands of groups on semiconductors, r²SCAN+rVV10's wavenumbers (with anharmonicity for stretches of H, and otherwise harmonic) are a median 0.6% off, or 12 cm⁻¹, with 12 too high. 30 are within 6%, and the worst is 7% off. Of 23 differences of 20 cm⁻¹ or more between like bands, 23 have the right sign, and their median error is 30%. That passed our marks, which were a median of 2.5%, nine in ten within 6%, four signs in five, and differences to 50%.", "Intensities weren't checked on surfaces. In 21 measured bands of 8 small gases, r²SCAN+rVV10's are a median 18% off, and lie between 0.7 and 1.6 times the measured ones, which are themselves unsure by 10 to 20%.", "On 10 structures, letting one more shell of atoms move moved the bands above 1200 cm⁻¹ by a median of under 0.1% (at most 0.9%), and moved or split the lower ones by a median 0.7% (at most 7.4%). The former's intensities of over 10 km/mol changed by a median of under 1% (at most 87%).", "On 10 structures, a cutoff of 800 eV with finer grids (or on a metal a finer k-mesh and semicore shells) moved the bands above 1200 cm⁻¹ by a median 0.4% (at most 0.9%), and moved or split the lower ones by a median 0.2% (at most 2.1%). The former's intensities of over 10 km/mol changed by a median 3% (at most 25%).", "Wavenumbers are unscaled, and are for this one structure at rest, with its periodic images moving in phase. Overtones, Fermi resonances, line widths, temperature, other conformers and sites, and coupling to groups that are held are all left out."], "before_the_step": {"moving_atoms": "Si₂H₂", "modes_given": "6 of 12", "bands": [{"assignment": "Si–H stretch of SiH on two C and Si", "at": "Si10 Si11", "modes": 2, "harmonic_per_cm": {"r²SCAN+rVV10": 2193, "rev-vdW-DF2": 2124, "PBEsol": 2125}, "range_per_cm": [2189, 2209], "by_field_per_cm": {"normal": 2209, "in_plane": 2189}, "with_anharmonicity_per_cm": 2115, "harmonic_with_D_per_cm": 1577, "bond_Å": {"r²SCAN+rVV10": 1.485, "rev-vdW-DF2": 1.497, "PBEsol": 1.5}, "force_constant_eV_per_Å2": 16.4}, {"assignment": "bend of SiH on two C and Si", "at": "Si10 Si11", "coupling_percent": 5, "modes": 3, "harmonic_per_cm": {"r²SCAN+rVV10": 752, "rev-vdW-DF2": 722, "PBEsol": 707}, "range_per_cm": [722, 752], "harmonic_with_D_per_cm": 564, "normal_intensity_km_per_mol": {"r²SCAN+rVV10": 0.5, "rev-vdW-DF2": 0.5, "PBEsol": 0.2}}, {"assignment": "bend of SiH on two C and Si", "at": "Si10 Si11", "coupling_percent": 7, "modes": 1, "harmonic_per_cm": {"r²SCAN+rVV10": 657, "rev-vdW-DF2": 630, "PBEsol": 616}, "harmonic_with_D_per_cm": 503, "normal_intensity_km_per_mol": {"r²SCAN+rVV10": 0.0, "rev-vdW-DF2": 0.0, "PBEsol": 0.0}}], "agreement": "rev-vdW-DF2's wavenumbers lie a mean 3.7% below r²SCAN+rVV10's, and it agrees on the order of 1 of 1 pair of bands 20 to 200 cm⁻¹ apart. PBEsol's wavenumbers lie a mean 5.1% below r²SCAN+rVV10's, and it agrees on the order of 1 of 1 pair of bands 20 to 200 cm⁻¹ apart.", "positions_Å": "Si10 2.73 6.16 12.54; Si11 6.50 6.16 12.54; H138 3.44 6.16 13.84; H143 5.80 6.16 13.84"}, "after_the_step": {"moving_atoms": "SiH", "modes_given": "3 of 6", "bands": [{"assignment": "Si–H stretch of SiH on two C and Si", "at": "Si10", "modes": 1, "harmonic_per_cm": {"r²SCAN+rVV10": 2169, "rev-vdW-DF2": 2096, "PBEsol": 2100}, "with_anharmonicity_per_cm": 2090, "harmonic_with_D_per_cm": 1560, "bond_Å": {"r²SCAN+rVV10": 1.49, "rev-vdW-DF2": 1.502, "PBEsol": 1.504}, "force_constant_eV_per_Å2": 15.9}, {"assignment": "bend of SiH on two C and Si", "at": "Si10", "coupling_percent": 4, "modes": 1, "harmonic_per_cm": {"r²SCAN+rVV10": 756, "rev-vdW-DF2": 725, "PBEsol": 709}, "harmonic_with_D_per_cm": 564, "normal_intensity_km_per_mol": {"r²SCAN+rVV10": 0.0, "rev-vdW-DF2": 0.0, "PBEsol": 0.0}}, {"assignment": "bend of SiH on two C and Si", "at": "Si10", "coupling_percent": 7, "modes": 1, "harmonic_per_cm": {"r²SCAN+rVV10": 653, "rev-vdW-DF2": 615, "PBEsol": 599}, "harmonic_with_D_per_cm": 498, "normal_intensity_km_per_mol": {"r²SCAN+rVV10": 0.3, "rev-vdW-DF2": 0.3, "PBEsol": 0.1}}], "agreement": "rev-vdW-DF2's wavenumbers lie a mean 4.4% below r²SCAN+rVV10's, and it agrees on the order of 1 of 1 pair of bands 20 to 200 cm⁻¹ apart. PBEsol's wavenumbers lie a mean 5.9% below r²SCAN+rVV10's, and it agrees on the order of 1 of 1 pair of bands 20 to 200 cm⁻¹ apart.", "positions_Å": "Si10 2.75 6.16 12.54; H138 3.51 6.16 13.82"}, "difference_spectrum": {"about": "r²SCAN+rVV10's harmonic spectrum of the moving groups alone, after the step less before, for a field along the normal, with Gaussian lines 20 cm⁻¹ wide at half height. These are its largest peaks above 950 cm⁻¹ that come from the bands given, each as the km/mol of one line of the same height. A band that only shifts makes a loss beside a gain, though one of the two can be too low or too weak to be listed. Gases aren't included. Nor are any groups that were held, whose intensities can change by as much or more, as an adsorbate screens or turns them.", "peaks": [{"per_cm": 2209, "mostly": "Si–H stretch of SiH on two C and Si"}, {"per_cm": 2169, "mostly": "Si–H stretch of SiH on two C and Si"}], "held_groups": "By PBEsol's forces in fields of ±0.1 V/Å, and with each bond as a local mode, the held bonds' stretches' summed normal intensity goes from 142 to 138 km/mol for 14 Si–H."}, "notes": ["The runs after the step had spin. They started from the moments of our DFT code's search for the lowest electronic state, and r²SCAN+rVV10's held the total moment at 1 μB. No other state was tried in VASP.", "Each run's warm-up is at the atoms' fixed density, where VASP warns that the stress and forces aren't correct. Those forces aren't used."], "run_times": ["r²SCAN+rVV10 relaxation in VASP, after a rough warm-up in PBEsol, 2 runs (143 to 144 atoms): 583 to 1,650 s each on 32 vCPUs (AMD EPYC).", "r²SCAN+rVV10 force constants and dipole derivatives by finite differences in VASP, after a rough warm-up in PBEsol, 2 runs (143 to 144 atoms): 8,029 to 9,747 s each on 32 vCPUs (AMD EPYC, Intel Xeon).", "r²SCAN+rVV10 forces in two fields along the normal in VASP, after a rough warm-up in PBEsol, 2 runs (143 to 144 atoms): 1,107 to 1,263 s each on 32 vCPUs (AMD EPYC).", "rev-vdW-DF2 relaxation in VASP, after a rough warm-up in PBEsol (144 atoms): 918 s on 16 vCPUs (Intel Xeon).", "rev-vdW-DF2 force constants and dipole derivatives by finite differences in VASP, after a rough warm-up in PBEsol (144 atoms): 9,666 s on 16 vCPUs (AMD EPYC).", "rev-vdW-DF2 forces in two fields along the normal in VASP, after a rough warm-up in PBEsol (144 atoms): 1,565 s on 16 vCPUs (Intel Xeon).", "PBEsol relaxation in VASP, after a rough warm-up in PBEsol (144 atoms): 676 s on 16 vCPUs (AMD EPYC).", "PBEsol force constants and dipole derivatives by finite differences in VASP, after a rough warm-up in PBEsol (144 atoms): 5,338 s on 16 vCPUs (AMD EPYC).", "PBEsol Born charges by perturbation theory in VASP, after a rough warm-up in PBEsol (144 atoms): 2,684 s on 16 vCPUs (AMD EPYC).", "PBEsol forces in two fields along the normal in VASP, after a rough warm-up in PBEsol (144 atoms): 1,838 s on 16 vCPUs (Intel Xeon).", "rev-vdW-DF2 relaxation in VASP, after a rough warm-up in PBEsol (143 atoms): 872 s on 32 vCPUs (Intel Xeon).", "rev-vdW-DF2 force constants and dipole derivatives by finite differences in VASP, after a rough warm-up in PBEsol (143 atoms): 2,871 s on 32 vCPUs (AMD EPYC).", "rev-vdW-DF2 forces in two fields along the normal in VASP, after a rough warm-up in PBEsol (143 atoms): 1,718 s on 32 vCPUs (Intel Xeon).", "PBEsol relaxation in VASP, after a rough warm-up in PBEsol (143 atoms): 723 s on 32 vCPUs (AMD EPYC).", "PBEsol force constants and dipole derivatives by finite differences in VASP, after a rough warm-up in PBEsol (143 atoms): 2,918 s on 32 vCPUs (AMD EPYC).", "PBEsol forces in two fields along the normal in VASP, after a rough warm-up in PBEsol (143 atoms): 1,159 s on 32 vCPUs (AMD EPYC)."]}